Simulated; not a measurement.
{"formula": "BaSb2F12", "space_group": "P-1", "property": "band gap under pressure", "method": {"name": "r²SCAN+rVV10, from cells of slightly less and more volume with the shape and atoms relaxed, at 0 K", "program": "dft", "known_error": "In our tests of r²SCAN on nine mostly stiff crystals without moments, the gap's dE/d ln V was on average 1.0 eV from the measured one and its dE/dP 7 meV per GPa, though a soft crystal's error per GPa can be many times that."}, "notes": ["Its molecules, chains or layers are only weakly bound to one another, so the modulus, and any slope per GPa, is rough.", "The slopes leave out spin–orbit coupling, which can change them.", "The remaining notes are on the crystal's structure and ground state.", "The gap of a halide in r²SCAN+rVV10 is typically 25 to 35% too narrow, by our tests."], "caution": "Some of these results are doubtful; see the notes after them.", "structure": {"cell": {"a": 4.916, "b": 4.923, "c": 8.864, "alpha": 101.96, "beta": 91.98, "gamma": 96.95}, "sites": [["Ba", "1a", 0, 0, 0], ["Sb", "2i", 0.4023, 0.3105, 0.7181], ["F", "2i", 0.1253, 0.4637, 0.8501], ["F", "2i", 0.1724, 0.9656, 0.7027], ["F", "2i", 0.2405, 0.4017, 0.547], ["F", "2i", 0.3116, 0.8524, 0.3812], ["F", "2i", 0.3781, 0.336, 0.2176], ["F", "2i", 0.4593, 0.7797, 0.092]], "relaxed_in": "r²SCAN+rVV10", "starting_structure": "a calculated one from the Alexandria database"}, "values": {"gap_slope_with_pressure_meV_per_GPa": -4.8, "gap_slope_with_log_volume_eV": 0.13, "least_direct_gap_slope_with_log_volume_eV": 0.13, "hydrostatic_bulk_modulus_GPa": 27.7}, "ground_state": {"method": "r²SCAN+rVV10", "program": "dft", "energy_above_hull_meV_per_atom": 0, "band_gap_eV": 5.88, "band_gap_with_spin_orbit_eV": 5.88, "magnetic_order": "none"}, "notes_on_the_results": {"notes": ["With 2% less and more volume (steps of 0.02 in ln V), and the shape and atoms relaxed, the pressure changes by +0.60 and −0.50 GPa, which is a bulk modulus of 27.7 GPa. Each 1% of volume changes a by 0.30%, b by 0.30% and c by 0.38%, and the angles too.", "The r²SCAN+rVV10 gap changes by −2 meV when squeezed and by +3 meV when stretched, so dE/d ln V is 0.13 eV and dE/dP is −4.8 meV per GPa.", "The gap stays direct, so the least direct gap has nearly the same slope.", "A slope of under 1 eV in the volume is within the method's error, so even its sign is unsure.", "The remaining notes are on the crystal's structure and ground state.", "The crystal's relaxation began in space group P1 with 15 atoms in the primitive cell, and ended within 0.03 Å of the higher symmetry of space group P-1."]}, "run_times": {"this_property": ["r²SCAN+rVV10 relaxation in a fixed cell, 11 runs (15 atoms, 192 k-points): from 15 s (1 step) to 40 s (6 steps) on 16 vCPUs (AMD EPYC), summing to 5.1 min.", "r²SCAN+rVV10 single point with band energies, 3 runs (15 atoms, 48 k-points, bands at 52 k-points): 7 to 8 s each on 16 vCPUs (AMD EPYC), summing to 23 s.", "Together these used 88 vCPU-minutes."]}}